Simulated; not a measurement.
{"material": "amorphous SiO₂/largely crystalline HfO₂ with an oxide layer of 75% La and 25% Nb", "family": "dipole layers between amorphous silica and largely crystalline hafnia", "design": {"dopant": "Nb", "codopant": "La", "share": 75}, "added_cations_1e14_per_cm2": {"La": 5.44, "Nb": 1.81}, "method": "Learned potentials made this structure. NEP89 quenched the two films, and PET-MAD relaxed them, and then, with every mass set to 25 u, melted the middle of the stack at 5000 K, held it at 3200 K for 4.5 ps, cooled it to 1400 K in 9 ps and then to 100 K, and relaxed it. r²SCAN at 500 eV (PAW, Γ point, dipole correction) then relaxed it for up to 12 steps, towards 0.12 eV/Å. Atoms tagged 0 stayed where the potentials put them, and those tagged 2 moved as one body. The undoped stacks' and crystalline oxides' values were calculated beforehand in the DFT code, with the same PAW files. A threshold shift is the vacuum step of a blank, which is the same stack with a layer of HfO₂, less this stack's.", "check_against_measurements": "This method missed its check: for six elements, differences between mean shifts were 0.32 V off, where 0.25 was allowed and predicting no change gives 0.44. That supports a large change's direction, and not its size. The other quantities are unchecked. No measured shift was compared for Nb.", "limits": "There is no silicon channel, gate metal or fixed charge, and the layer was put at the interface by hand. The potentials have no explicit long-range electrostatics. PET-MAD's energies favour large dipoles more than r²SCAN's do, so it probably exaggerates differences between layers. The slab's free faces can set its gap. The melt's height is fixed by an assumed volume for each oxide, which the added thickness mostly repeats.", "note": "This is one small glass. Its step scatters from glass to glass by 0.6 to 1.2 V, depending on the layer, so only the mean of many is a prediction. A state's shares are as the DFT code divides it among the atoms, and another division would give other shares.", "zero_of_the_shifts": "The blank only adds HfO₂ to HfO₂, which should shift nothing, yet its vacuum step lies 0.26 ± 0.05 V from that of the stack with no layer, for an unknown cause. So the zero of these shifts is unsure by about that much, and those from the blank were mostly more negative than the measured ones.", "threshold_shift_of_all_cells_V": {"mean": -0.548, "standard_error": 0.065, "cells": 128, "mean_from_the_stack_with_no_layer": -0.283}, "r2SCAN": {"vacuum_step_hafnia_less_silica_eV": -0.005, "slab_gap_eV": 3.067, "highest_filled_state_shares": {"O": 0.96, "Si": 0.0, "Hf": 0.04, "Nb": 0.0, "La": 0.0}, "lowest_empty_state_shares": {"O": 0.32, "Si": 0.03, "Hf": 0.02, "Nb": 0.62, "La": 0.02}, "threshold_shift_V": -1.69, "largest_force_left_eV_per_angstrom": 0.092, "dopants": {"La": {"effective_coordination_number": 5.08, "oxygen_bond_angstrom": 2.407, "share_of_its_oxygens_on_Si": 0.38, "share_of_its_oxygens_on_Hf": 0.62}, "Nb": {"effective_coordination_number": 4.53, "oxygen_bond_angstrom": 1.911, "share_of_its_oxygens_on_Si": 0.5, "share_of_its_oxygens_on_Hf": 0.3}}, "Si_O_Si_bridges": 41, "oxygens_on_one_Si": 14, "O_O_bonds": 0}, "structure_from_the_learned_potentials": {"cell_angstrom": [10.5, 10.5, 30.0], "elements": "O O O O O Si Si O O O O O O O Si O O Si O O O Si Si Si Si O O Si O O O Si O Si O O O O O O O Si O O O Si O Si O O Si Si O O Si O Si O O Si Si O O O Si O Si O O Si O Si O O O O Hf Hf O Hf Hf O O O O O O O O Hf O O Hf Hf O Hf O Hf Hf O O O Hf O Hf Hf O Hf O Hf O O O O Hf O Hf Hf O Hf O Hf O Hf O O O O O O O O O O O O O O O Hf Hf Hf O O O Nb La O Nb O O La O La O O La O La O O O La O O O", "tags": "0001000011000001111000010111010011111001001001101011111011010011100111102112122122111112222121222111112112221121221212221112111222121122212121121111111111111111111111", "positions_angstrom": [[8.595, 2.858, 5.408], [7.49, 2.323, 7.719], [4.572, 2.184, 8.003], [3.049, 9.314, 14.726], [8.938, 7.068, 8.66], [7.246, 3.088, 6.31], [4.482, 1.883, 6.414], [7.182, 4.684, 6.592], [7.255, 2.117, 14.623], [6.678, 9.991, 12.032], [0.291, 10.341, 8.073], [3.583, 8.041, 5.956], [9.866, 8.601, 6.367], [5.073, 6.066, 6.521], [10.054, 2.414, 6.011], [10.253, 4.438, 11.851], [5.045, 1.323, 15.946], [5.066, 1.896, 9.539], [5.51, 3.325, 10.365], [5.875, 2.416, 5.73], [7.478, 7.368, 6.558], [3.532, 6.531, 6.56], [8.811, 2.454, 8.641], [4.097, 9.534, 13.545], [6.568, 6.095, 7.095], [9.008, 3.747, 9.641], [2.046, 9.882, 10.591], [4.342, 4.222, 11.164], [2.935, 6.519, 8.081], [3.191, 4.576, 10.108], [10.207, 0.818, 5.673], [3.209, 9.513, 6.544], [4.627, 5.7, 11.787], [3.447, 6.901, 11.947], [4.131, 8.222, 12.601], [3.74, 3.187, 12.314], [8.988, 1.159, 9.566], [2.65, 5.409, 5.747], [6.499, 6.269, 8.716], [6.189, 0.705, 9.776], [4.184, 0.282, 6.169], [2.167, 3.931, 6.288], [0.756, 5.518, 9.606], [8.343, 9.506, 8.185], [10.048, 2.59, 7.621], [7.681, 6.911, 9.683], [3.72, 1.504, 10.352], [9.527, 10.202, 9.083], [8.512, 5.943, 10.722], [0.786, 3.398, 5.584], [6.181, 2.395, 15.85], [3.266, 1.629, 11.901], [2.932, 7.442, 10.453], [4.666, 9.275, 10.227], [9.905, 4.984, 10.372], [2.064, 4.099, 7.922], [3.136, 8.986, 9.789], [3.951, 0.453, 12.764], [1.741, 9.798, 5.949], [7.202, 6.446, 14.398], [8.673, 8.107, 7.391], [3.147, 9.31, 8.146], [7.175, 5.043, 13.626], [9.9, 9.536, 10.489], [6.951, 9.257, 13.474], [3.262, 2.797, 5.883], [2.335, 5.307, 8.993], [7.073, 8.335, 10.187], [7.122, 7.663, 13.307], [6.18, 9.691, 10.514], [9.611, 1.109, 12.574], [0.245, 10.005, 6.483], [3.963, 2.721, 24.525], [5.332, 2.783, 20.888], [10.27, 0.697, 15.973], [1.522, 2.72, 24.586], [9.636, 1.041, 20.366], [2.671, 4.47, 24.16], [9.171, 7.969, 22.571], [1.365, 9.427, 18.656], [0.083, 6.219, 23.061], [9.212, 9.725, 24.521], [5.133, 4.135, 18.661], [10.284, 6.134, 20.872], [2.445, 0.265, 17.529], [10.024, 8.512, 18.624], [5.245, 0.981, 18.932], [9.211, 2.724, 24.524], [6.77, 2.722, 24.578], [2.67, 0.969, 24.159], [6.451, 0.972, 22.76], [4.576, 6.214, 20.781], [7.917, 4.471, 24.152], [3.801, 4.331, 20.268], [1.522, 9.718, 24.584], [0.084, 2.721, 23.055], [9.174, 0.978, 22.568], [1.115, 1.711, 17.021], [3.878, 1.017, 20.45], [10.312, 9.692, 20.954], [1.162, 5.671, 15.782], [9.659, 3.207, 14.456], [2.67, 7.968, 24.161], [5.174, 9.708, 20.995], [1.691, 6.241, 17.749], [5.333, 6.222, 23.051], [6.447, 4.472, 22.761], [7.918, 7.971, 24.153], [7.646, 8.173, 19.783], [6.662, 2.722, 19.202], [3.923, 0.972, 22.574], [5.959, 6.627, 15.472], [6.771, 6.222, 24.577], [3.964, 9.724, 24.531], [9.464, 7.901, 20.446], [3.922, 7.976, 22.574], [3.818, 8.061, 20.38], [7.92, 0.972, 24.151], [1.199, 0.971, 22.77], [0.086, 9.719, 23.054], [7.723, 0.934, 19.807], [10.38, 4.384, 19.706], [2.795, 2.579, 20.212], [5.333, 2.721, 23.052], [0.186, 3.266, 17.914], [8.606, 6.544, 15.26], [0.022, 2.722, 20.916], [1.197, 4.472, 22.774], [1.524, 6.219, 24.592], [3.966, 6.222, 24.528], [8.168, 9.831, 14.335], [6.772, 9.722, 24.579], [4.846, 8.549, 18.756], [2.656, 9.934, 20.21], [9.168, 4.478, 22.569], [3.92, 4.476, 22.571], [9.212, 6.221, 24.532], [0.213, 0.667, 18.775], [1.199, 7.966, 22.772], [9.069, 1.135, 14.524], [5.332, 9.722, 23.055], [6.451, 9.772, 19.336], [7.136, 2.604, 17.189], [6.449, 7.973, 22.762], [7.109, 5.748, 17.637], [5.408, 5.347, 16.953], [9.022, 4.357, 16.64], [2.006, 4.914, 19.365], [0.516, 10.495, 11.768], [2.304, 6.347, 12.944], [5.557, 9.55, 14.289], [8.258, 7.857, 17.226], [6.864, 9.59, 17.396], [4.469, 9.828, 16.685], [3.728, 6.071, 17.264], [5.475, 3.902, 15.745], [1.415, 4.015, 13.936], [1.946, 2.683, 15.549], [1.28, 7.748, 14.716], [0.634, 9.368, 13.098], [2.117, 7.59, 19.404], [1.673, 1.619, 12.121], [8.2, 3.527, 12.51], [8.406, 3.697, 19.415], [10.145, 5.82, 18.148], [1.615, 8.159, 16.966]]}, "structure_after_r2SCAN": {"cell_angstrom": [10.5, 10.5, 30.0], "elements": "O O O O O Si Si O O O O O O O Si O O Si O O O Si Si Si Si O O Si O O O Si O Si O O O O O O O Si O O O Si O Si O O Si Si O O Si O Si O O Si Si O O O Si O Si O O Si O Si O O O O Hf Hf O Hf Hf O O O O O O O O Hf O O Hf Hf O Hf O Hf Hf O O O Hf O Hf Hf O Hf O Hf O O O O Hf O Hf Hf O Hf O Hf O Hf O O O O O O O O O O O O O O O Hf Hf Hf O O O Nb La O Nb O O La O La O O La O La O O O La O O O", "tags": "0001000011000001111000010111010011111001001001101011111011010011100111102112122122111112222121222111112112221121221212221112111222121122212121121111111111111111111111", "positions_angstrom": [[8.595, 2.858, 5.408], [7.49, 2.323, 7.719], [4.572, 2.184, 8.003], [3.129, 9.162, 14.617], [8.938, 7.068, 8.66], [7.246, 3.088, 6.31], [4.482, 1.883, 6.414], [7.182, 4.684, 6.592], [7.334, 2.025, 14.406], [6.754, 9.991, 11.976], [0.291, 10.341, 8.073], [3.583, 8.041, 5.956], [9.866, 8.601, 6.367], [5.073, 6.066, 6.521], [10.054, 2.414, 6.011], [10.308, 4.368, 11.79], [5.165, 1.261, 15.785], [5.094, 1.843, 9.511], [5.542, 3.269, 10.304], [5.875, 2.416, 5.73], [7.478, 7.368, 6.558], [3.532, 6.531, 6.56], [8.811, 2.454, 8.641], [4.186, 9.417, 13.462], [6.568, 6.095, 7.095], [9.001, 3.752, 9.616], [2.087, 9.786, 10.593], [4.376, 4.151, 11.105], [2.935, 6.519, 8.081], [3.189, 4.523, 10.088], [10.207, 0.818, 5.673], [3.209, 9.513, 6.544], [4.733, 5.618, 11.693], [3.561, 6.814, 11.878], [4.274, 8.129, 12.49], [3.8, 3.098, 12.252], [8.995, 1.16, 9.561], [2.65, 5.409, 5.747], [6.499, 6.269, 8.716], [6.229, 0.67, 9.719], [4.184, 0.282, 6.169], [2.167, 3.931, 6.288], [0.761, 5.537, 9.581], [8.343, 9.506, 8.185], [10.048, 2.59, 7.621], [7.696, 6.886, 9.69], [3.752, 1.42, 10.305], [9.527, 10.202, 9.083], [8.546, 5.925, 10.71], [0.786, 3.398, 5.584], [6.316, 2.318, 15.676], [3.327, 1.527, 11.864], [3.014, 7.364, 10.399], [4.717, 9.242, 10.159], [9.925, 4.974, 10.355], [2.064, 4.099, 7.922], [3.181, 8.93, 9.775], [4.039, 0.348, 12.692], [1.741, 9.798, 5.949], [7.396, 6.402, 14.248], [8.673, 8.107, 7.391], [3.147, 9.31, 8.146], [7.32, 5.0, 13.48], [9.911, 9.495, 10.457], [7.05, 9.199, 13.39], [3.262, 2.797, 5.883], [2.335, 5.307, 8.993], [7.104, 8.31, 10.168], [7.276, 7.618, 13.154], [6.219, 9.666, 10.48], [9.663, 1.058, 12.492], [0.245, 10.005, 6.483], [4.153, 2.564, 24.347], [5.532, 2.639, 20.699], [10.379, 0.585, 15.879], [1.712, 2.563, 24.408], [9.799, 0.882, 20.214], [2.861, 4.312, 23.982], [9.361, 7.812, 22.393], [1.531, 9.284, 18.52], [0.272, 6.062, 22.883], [9.402, 9.567, 24.343], [5.328, 4.007, 18.467], [10.471, 5.993, 20.714], [2.59, 0.112, 17.376], [10.187, 8.384, 18.477], [5.412, 0.831, 18.743], [9.401, 2.566, 24.346], [6.96, 2.564, 24.4], [2.86, 0.812, 23.981], [6.641, 0.815, 22.582], [4.764, 6.061, 20.595], [8.107, 4.314, 23.974], [4.004, 4.184, 20.082], [1.711, 9.56, 24.406], [0.274, 2.564, 22.877], [9.364, 0.82, 22.39], [1.267, 1.567, 16.892], [4.062, 0.87, 20.28], [10.503, 9.533, 20.774], [1.29, 5.486, 15.654], [9.754, 3.096, 14.374], [2.86, 7.811, 23.983], [5.367, 9.559, 20.817], [1.864, 6.082, 17.615], [5.522, 6.064, 22.873], [6.637, 4.315, 22.583], [8.108, 7.813, 23.975], [7.822, 8.047, 19.616], [6.844, 2.576, 19.01], [4.113, 0.815, 22.396], [6.171, 6.567, 15.342], [6.961, 6.065, 24.399], [4.154, 9.567, 24.353], [9.629, 7.749, 20.283], [4.112, 7.818, 22.396], [4.005, 7.91, 20.203], [8.11, 0.815, 23.973], [1.389, 0.813, 22.592], [0.276, 9.562, 22.876], [7.9, 0.796, 19.625], [10.557, 4.242, 19.585], [2.995, 2.433, 20.038], [5.523, 2.564, 22.874], [0.383, 3.156, 17.759], [8.826, 6.496, 15.065], [0.199, 2.559, 20.74], [1.387, 4.315, 22.596], [1.713, 6.062, 24.414], [4.156, 6.064, 24.35], [8.253, 9.771, 14.264], [6.961, 9.565, 24.401], [5.027, 8.411, 18.582], [2.846, 9.785, 20.052], [9.358, 4.32, 22.391], [4.109, 4.318, 22.393], [9.402, 6.063, 24.354], [0.387, 0.532, 18.631], [1.389, 7.808, 22.594], [9.174, 1.056, 14.459], [5.522, 9.565, 22.877], [6.64, 9.64, 19.179], [7.32, 2.472, 16.985], [6.638, 7.815, 22.584], [7.285, 5.665, 17.508], [5.596, 5.274, 16.8], [9.216, 4.27, 16.525], [2.188, 4.77, 19.22], [0.554, 10.422, 11.743], [2.415, 6.248, 12.85], [5.649, 9.435, 14.202], [8.444, 7.766, 17.069], [7.039, 9.479, 17.241], [4.642, 9.751, 16.564], [3.901, 5.968, 17.108], [5.664, 3.841, 15.58], [1.517, 3.875, 13.828], [2.079, 2.475, 15.366], [1.33, 7.594, 14.609], [0.632, 9.301, 13.079], [2.304, 7.44, 19.238], [1.74, 1.529, 12.105], [8.252, 3.392, 12.425], [8.579, 3.555, 19.219], [10.316, 5.705, 18.04], [1.703, 7.99, 16.825]]}, "run_times": ["melt and quench of 2 cells with the learned potential PET-MAD, 64 runs (166 atoms): 2,450 to 6,468 s each on 4 vCPUs (AMD EPYC, Intel Xeon).", "r²SCAN relaxation, 128 runs (166 atoms): 124 to 1,191 s each on 16 vCPUs (AMD EPYC, Intel Xeon).", "HSE06 single point, 4 runs (166 atoms): 526 to 824 s each on 16 vCPUs (AMD EPYC, Intel Xeon)."]}